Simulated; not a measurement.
{"formula": "LiNiPO4", "space_group": "Pnma", "property": "relaxed structure and ground state", "method": {"name": "vdW-DF3-opt2", "program": "VASP 6.6.1", "in_general": "The crystal is relaxed with density functional theory in VASP, a plane-wave PAW code, using vdW-DF3-opt2, a nonlocal van der Waals functional, with spin. DFT starts from a learned potential's guess (PET-MAD or PET-OMat) where that lies near the starting structure, and from the starting structure too where the guess goes far. A few collinear magnetic orders are tried wherever a moment survives, and the relaxation keeps the starting symmetry unless such an order lowers it. All this is at 0 K, for perfectly ordered crystals, without zero-point energy, spin–orbit coupling or a Hubbard U. VASP gives the energies, forces and stresses, and our own optimiser moves the atoms and the cell, with the stress corrected for the finite cutoff.", "caveats": ["This functional's exchange is a GGA's, which makes a magnetic insulator's gap far too narrow, or closes it. In our test rev-vdW-DF2 gave NiCl₂ 1.0 eV, where HSE06 gave 4.2."]}, "notes": ["This functional's exchange is a GGA's, which makes a magnetic insulator's gap far too narrow, or closes it. In our test rev-vdW-DF2 gave NiCl₂ 1.0 eV, where HSE06 gave 4.2."], "structure": {"cell": {"a": 9.995, "b": 5.842, "c": 4.677}, "sites": [["Li", "4a", 0, 0, 0], ["Ni", "4c", 0.2261, 0.25, 0.4866], ["P", "4c", 0.4064, 0.25, 0.9202], ["O", "4c", 0.0505, 0.25, 0.7045], ["O", "4c", 0.4035, 0.25, 0.2478], ["O", "8d", 0.1663, 0.5399, 0.2766]], "relaxed_in": "vdW-DF3-opt2", "starting_structure": "a measured one from the Crystallography Open Database", "before_relaxation": {"space_group": "Pnma", "cell": {"a": 10.032, "b": 5.854, "c": 4.677}, "sites": [["Li", "4a", 0, 0, 0], ["Ni", "4c", 0.2244, 0.25, 0.4825], ["P", "4c", 0.4057, 0.25, 0.9167], ["O", "4c", 0.0508, 0.25, 0.6978], ["O", "4c", 0.3992, 0.25, 0.2427], ["O", "8d", 0.1668, 0.5439, 0.2783]]}}, "values": {"volume_Å3_per_atom": 9.75, "density_g_per_cm3": 3.91, "formation_energy_eV_per_atom": -1.99, "band_gap_eV": 1.32, "least_direct_gap_eV": 1.38, "magnetic_order": "antiferromagnetic", "net_spin_moment_μB_per_formula_unit": 0.0, "largest_atomic_spin_moment_μB": 1.53}, "measured": ["Measured at an unlisted temperature: a = 10.032 Å, b = 5.854 Å and c = 4.677 Å (Abrahams and Easson, Acta Crystallographica C, 1993; COD 2001689). The relaxed volume is 0.6% smaller. In the measured cell, the relaxed fractional coordinates put every atom within 0.05 Å of its measured place."], "notes_on_the_results": {"notes": ["Relaxed LiNiPO₄: space group Pnma, 28 atoms in the primitive cell, 9.75 Å³ per atom, 3.91 g/cm³", "Neighbours: Li has 6 O (2 at 2.07, 2 at 2.11 and 2 at 2.12 Å) [LiO₆ octahedron, angles 73 to 107°]. Ni has 6 O at 2.03 to 2.12 Å [NiO₆ octahedron, angles 71 to 112°]. P has 4 O (1 at 1.53, 1 at 1.55 and 2 at 1.58 Å). O1 has 1 P at 1.55 Å, 1 Ni at 2.03 Å and 2 Li at 2.07 Å. O2 has 1 P at 1.53 Å, 1 Ni at 2.10 Å and 2 Li at 2.11 Å. O3 has 1 P at 1.58 Å, 2 Ni at 2.05 and 2.12 Å and 1 Li at 2.12 Å. The shortest Li–Li distance is 2.92 Å, Li–Ni 3.10 Å and Ni–Ni 3.77 Å.", "Formation energy: −1.990 eV per atom, from bcc Li (space group Im-3m), ferromagnetic fcc Ni (space group Fm-3m), black P (space group Cmce; measured enthalpies usually start from red P or else from white P, which lies higher) and O₂ molecules.", "Magnetism: antiferromagnetic, with no net moment. Spins are opposed in all of the Ni–Ni pairs at 3.77 Å and in none at 4.68 Å. The spins form alternating (010) layers, 2.9 Å apart. The moments within atomic spheres, whose radii are about 0.4 of each atom's shortest bond and so grow with it, are Ni ±1.53, O1 ±0.05, O2 ±0.04 μB.", "This is the lowest state found from 13 collinear starts. On the structure relaxed from parallel spins, rougher runs with fewer k-points give the states these energies in meV per Ni, by the share of Ni–Ni pairs that are opposed: this order (all at 3.77 Å, none at 4.67 Å and none at 5.47 Å), −32; half at 3.77 Å, none at 4.67 Å and none at 5.47 Å, −23; half at 3.77 Å, all at 4.67 Å and half at 5.47 Å, −23; half at 3.77 Å, all at 4.67 Å and all at 5.47 Å, −23; parallel, 0. With each relaxed and with the full k-points, this state lies 33 meV per Ni below parallel spins. The list leaves out further states, from −23 up.", "Band gap (vdW-DF3-opt2): 1.32 eV, indirect, from Γ to the zone-boundary point k = (0, 0.5, 0.5). The least direct gap is 1.38 eV, at the zone-boundary point k = (0, 0.5, 0.5). Here k is in the reciprocal axes of the conventional cell."]}, "run_times": {"this_calculation": ["The learned potential PET-OMat, first guess at the structure, which DFT may not use (28 atoms): 10 s on 4 vCPUs (AMD EPYC).", "VASP, vdW-DF3-opt2 single point, 19 runs: from 82 s (28 atoms, 18 k-points, spin-polarised, light settings) to 6.7 min (56 atoms, 8 k-points, spin-polarised, light settings) on 32 vCPUs, summing to 64 min.", "The learned potential PET-OMat, finite-difference Hessian to precondition DFT's relaxation, 2 runs (28 atoms): 13 s each on 4 vCPUs (AMD EPYC).", "VASP, vdW-DF3-opt2 relaxation, 2 runs (28 atoms, 16 k-points, spin-polarised, 3 steps): 5.9 to 6.1 min each on 32 vCPUs (AMD EPYC).", "VASP, vdW-DF3-opt2 single point with band energies (28 atoms, 105 k-points, bands at 109 k-points, spin-polarised): 17 min on 32 vCPUs (AMD EPYC).", "Together these used 50 vCPU-hours."]}}